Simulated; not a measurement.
{"formula": "Cd3ZnS4", "space_group": "P-43m", "property": "point defect", "of": {"defect": "In on Cd's site"}, "method": {"name": "r²SCAN supercell at one k-point, searched from several starting structures in PBEsol, corrected for its size, and set against HSE06's band edges", "program": "VASP 6.6.1, with our DFT code for the band edges and the permittivity, and pydefect 0.10.1 for the correction", "known_error": "Twenty donors' levels were 0.15 eV from measured ones on average, but the seven deeper than 0.1 eV were 0.4 off and the worst 1.4; formation energies were 0.5 eV off for Schottky and Frenkel pairs, nearly all in halides, and a like calculation of neutral oxygen vacancies was 0.8 eV off."}, "notes": ["Charges from +1 to −1 were calculated, in a supercell of 48 atoms whose images lie 10.0 Å apart. There, at one mean-value k-point, away from Γ, VASP relaxed ten defect structures with PBEsol, and then, with r²SCAN, the best at each charge that the defect held. A relaxation stops, often at its first step in the second functional, once it is predicted to gain under 4 meV more in the first or 8 meV in the second, and that gain is counted. One that runs out of steps may have up to 50 meV left. The size correction (after Kumagai and Oba) uses a static permittivity of 9.1.", "Only the nearest neighbours are listed, so longer bonds may be left out.", "The remaining notes are on the crystal's structure and ground state.", "The gap in r²SCAN is typically 20 to 30% too narrow, by our tests."], "caution": "Some of these results are doubtful; see the notes after them.", "structure": {"cell": {"a": 5.753}, "sites": [["Cd", "3c", 0, 0.5, 0.5], ["Zn", "1a", 0, 0, 0], ["S", "4e", 0.2365, 0.2365, 0.2365]], "relaxed_in": "r²SCAN", "starting_structure": "a calculated one from the Materials Project"}, "values": {"host_band_gap_eV": 2.33, "stable_charges": [1, 0], "transition_levels": [{"charges": "+1/0", "above_valence_band_eV": 2.3, "below_conduction_band_eV": 0.03, "kind": "shallow donor"}], "formation_energy_with_fermi_level_at_valence_band_top_eV": {"+1": -1.71, "0": 0.59}, "formation_energy_with_fermi_level_in_mid_gap_eV": -0.55, "growth_for_these_energies": {"favours_the_defect": "most", "chemical_potentials_from_elements_at_0_K_eV": {"In": 0.0, "Cd": -0.21}, "in_equilibrium_with": ["the phases into which the crystal would decompose, in its place", "solid CdS from the Materials Project", "solid InS from the Materials Project"]}}, "ground_state": {"method": "r²SCAN", "program": "our DFT code", "energy_above_hull_meV_per_atom": 13, "magnetic_order": "none"}, "notes_on_the_results": {"notes": ["Aligned by the mean electrostatic potential, HSE06's valence-band top lies 0.40 eV below r²SCAN's, and its conduction-band bottom 0.20 eV above r²SCAN's, whose gap is 1.73 eV with the supercell's settings. Unless it is said below, a deep level stays put while those edges move, so its depth changes by that edge's shift.", "The level (+1/0) is shallow: no deeper state of its electron was found by a search that began in PBEsol, and a hydrogen-like model with a calculated band mass of 0.17 free-electron masses binds it by roughly 0.029 eV.", "At a charge of +1, it has 4 S at 2.47 Å, where Cd had 4 S at 2.54 Å.", "These energies put the crystal 13 meV per atom above its competing phases of other formulas, which is within the functional's error, so it is taken as level with them, which narrows the chemical potentials' range or fixes them.", "With the Fermi level at the valence-band top, the formation energy is 3.92 eV at a charge of −1. By these runs that charge is never stable, and in a larger cell the defect may not keep it.", "With the Fermi level less than 1.71 eV above the valence-band top its energy is below zero, so it would form until it had pushed the Fermi level back."]}, "run_times": {"this_property": ["Our DFT code, r²SCAN single point (8 atoms, 54 k-points): 11 s on 4 vCPUs (Intel Xeon).", "Our DFT code, HSE06 single point (8 atoms, 54 k-points): 15 s on 16 vCPUs (AMD EPYC).", "Our DFT code, r²SCAN single point with band energies (8 atoms, 5×5×5 k-mesh, bands at 4 k-points): 6 s on 4 vCPUs (AMD EPYC).", "Our DFT code, r²SCAN DFPT Γ-point phonons, permittivity and Born charges with their ground state (8 atoms, 5×5×5 k-mesh, further k-points of its own for the field's response): 21 s on 16 vCPUs (AMD EPYC).", "pydefect, finite-size charge corrections, 14 runs: 2 to 3 s each on 4 vCPUs (AMD EPYC), summing to 32 s.", "Its runs, timed or not, include those on the perfect crystal, and any on an element, but not those behind its hull of competing phases."]}}